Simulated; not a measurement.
{"formula": "Ta9W", "space_group": "P2_1/m", "property": "electric field gradients and quadrupole couplings", "method": {"name": "r²SCAN", "program": "dft", "known_error": "In our tests on 74 crystals, 83 quadrupole couplings of various elements lay typically 10% from the measured ones, and within 25% four times in five, though small ones can be far off."}, "notes": ["Spin–orbit coupling is left out, which can move the gradients at and beside Ta and W. In our tests it moved some heavy elements' by next to nothing, and Bi's in Bi₂Se₃ by over half."], "caution": "Some of these results are doubtful; see the notes after them.", "structure": {"cell": {"a": 8.068, "b": 4.646, "c": 9.866, "beta": 105.66}, "sites": [["Ta", "2e", 0.0491, 0.25, 0.3931], ["Ta", "2e", 0.1508, 0.25, 0.6967], ["Ta", "2e", 0.2419, 0.25, 0.9996], ["Ta", "2e", 0.3531, 0.25, 0.3001], ["Ta", "2e", 0.4492, 0.25, 0.5994], ["Ta", "2e", 0.5461, 0.25, 0.8991], ["Ta", "2e", 0.6556, 0.25, 0.198], ["Ta", "2e", 0.7518, 0.25, 0.5014], ["Ta", "2e", 0.8555, 0.25, 0.8072], ["W", "2e", 0.9493, 0.25, 0.1008]], "relaxed_in": "r²SCAN", "starting_structure": "a guess, made by putting other elements into another crystal's structure, and relaxing or resizing it with learned potentials"}, "values": {"sites": null}, "ground_state": {"method": "r²SCAN", "program": "dft", "energy_above_hull_meV_per_atom": 10, "magnetic_order": "none"}, "notes_on_the_results": {"notes": ["The gradients are for atoms at rest. Vzz is the tensor's principal value of largest size, in 10²¹ V/m², and η its asymmetry. C_Q is the size of eQVzz/h, for ¹⁸¹Ta, which has spin 7/2 and Q = +3170 mb (Stone, IAEA, INDC(NDS)-0833, 2021). A site's number counts its element's sites in the structure's order. None is given as a value, since a gradient at Ta didn't settle.", "At Ta1, Vzz = −5.22 at 13° to its shortest bond (to W) and η = 0.45, so ¹⁸¹Ta has C_Q = 400 MHz and its highest NQR line at 84.0 MHz.", "At Ta2, Vzz = −0.80 along c and η = 0.56, so ¹⁸¹Ta has C_Q = 61.3 MHz and its highest NQR line at 12.7 MHz. A coarser mesh of k-points changes it by 23%.", "At Ta3, Vzz = +3.47 towards a neighbouring Ta and η = 0.33, so ¹⁸¹Ta has C_Q = 266 MHz and its highest NQR line at 56.3 MHz. A coarser mesh of k-points changes it by 7%.", "The gradient at Ta4 didn't settle, since its Vzz of about +0.59 changes by 0.26 on a coarser mesh of k-points.", "At Ta5, Vzz = +2.14 at 51° to its shortest bond (to Ta) and η = 0.35, so ¹⁸¹Ta has C_Q = 164 MHz and its highest NQR line at 34.7 MHz. A coarser mesh of k-points changes it by 15%.", "The gradient at Ta6 didn't settle, since its Vzz of about +1.03 changes by 0.31 on a coarser mesh of k-points.", "At Ta7, Vzz = −2.36 along its bonds to Ta and W and η = 0.06, so ¹⁸¹Ta has C_Q = 181 MHz and its highest NQR line at 38.8 MHz. A coarser mesh of k-points changes it by 10%.", "At Ta8, Vzz = +0.98 at 34° to its shortest bond (to Ta) and η = 0.84, so ¹⁸¹Ta has C_Q = 74.9 MHz and its highest NQR line at 14.8 MHz. A coarser mesh of k-points changes it by 18%.", "At Ta9, Vzz = +2.88 towards a neighbouring Ta and η = 0.39, so ¹⁸¹Ta has C_Q = 220 MHz and its highest NQR line at 46.5 MHz. A coarser mesh of k-points changes it by 7%.", "By Löwdin's projections, Ta1's d orbitals hold 4.14 electrons, and dxy + dx²−y² − (dxz + dyz)/2 − dz² is +0.01, with z along the axis of Vzz; Ta3's d orbitals hold 4.08 electrons, and dxy + dx²−y² − (dxz + dyz)/2 − dz² is −0.01, with z along the axis of Vzz; Ta9's d orbitals hold 4.07 electrons, and dxy + dx²−y² − (dxz + dyz)/2 − dz² is −0.01, with z along the axis of Vzz. These counts move charge from anions to cations, so they compare only between sites with like neighbours, and to about 0.03 electron. A positive imbalance makes Vzz more positive, but uneven p orbitals, which aren't counted, often outweigh it.", "Vzz at other sites: W −1.71 (with η = 0.97, so of unsure sign).", "At another element's site that isn't called unsure, a coarser mesh of k-points may change the gradient by up to a quarter, or by 0.04 × 10²¹ V/m² where it is small."]}, "run_times": {"this_property": ["r²SCAN single point with electric field gradients, 2 runs (20 atoms): 15 s (240 k-points) and 53 s (540 k-points) on 16 vCPUs.", "r²SCAN single point (20 atoms, 240 k-points): 22 s on 16 vCPUs (AMD EPYC).", "Together these used 24 vCPU-minutes."]}}